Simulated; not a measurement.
{"conductor": "Mo (bcc)", "boundary": "Σ29 (423)[11-2] symmetric tilt boundary", "disorientation_deg": 46.4, "series": ["The resistance of grain boundaries in Mo (bcc): symmetric tilt about [11-2]", "The resistance of the Σ29 (423)[11-2] symmetric tilt boundary in cubic conductors"], "method": "Landauer transmission at zero bias between two semi-infinite perfect crystals, from plane-wave PAW DFT in our DFT code, in r²SCAN, PBEsol and LAK (the meta-GGA of Lebeda, Aschebrock and Kümmel), all on one structure. The junction's potential comes from a slab of 165 atoms, with about 15 Å or more of each crystal, k-points that span 38 Å or more, a Gaussian smearing of 0.1 eV and no search for lower electronic states. The program then solved that slab again with Fermi–Dirac occupations at 300 K, on k-points that it chose for an error of 1% in the resistance (240 inequivalent ones in r²SCAN, where the table of runs counts the first run's). Each crystal's potential comes from a bulk run of its own. The plane waves fade out smoothly around 450 eV in r²SCAN, 300 eV in PBEsol and 570 eV in LAK. The conductance per area, G, is averaged over the electrons' energies at 300 K, with the atoms at rest, and is summed over 510 inequivalent k-points in r²SCAN, which the program refined. With G₁ and G₂ the perfect crystals' ballistic conductances, the specific resistance is 1/G − (1/G₁ + 1/G₂)/2, a formula that takes the arriving electrons' directions to be randomised. 1 fΩ m² is 10⁻¹⁵ Ω m².", "structure_found_by": "The clean boundary is flat, ordered and at 0 K. 1,107 trials on interatomic potentials, ranked by the learned potential PET-MAD, proposed its forms. r²SCAN relaxed the best in a periodic bicrystal, whose boundaries are about 13 Å apart, and this is the lowest that ended soundly, or the simplest that ties with it. It was then set between two perfect crystals at r²SCAN's lattice, which were held at the offset of that bicrystal's grains, and r²SCAN relaxed the 19 Å between them again, in a slab with about 7 Å or more of each.", "tests": "On 15 ordered grain boundaries in 11 conductors, 25 Å of each crystal in the slab changed the resistance by at most 0.5%. Relaxing a region about 10 Å thicker around each of those boundaries changed its resistance by at most 2%. As a second code, SIESTA with TBtrans repeated 200 of our smaller ordered boundaries in PBEsol, on the same structures and by the same formula. Of those, 95 had a guest, and 183 were drawn at random. It gave no result on 2 more. Our DFT code's whole resistance differed from SIESTA's by a median 1.3%, and by at most 20%.", "lab_check": "This method missed its lab check. As a share of what measured polycrystals show for each boundary crossed, which is itself uncertain by up to twofold, the median resistance of clean coincidence boundaries was about 90% in Al, 20% in Cu and 20% in Ni. Against less certain measurements it was about 50% in Au and 80% in Mo. Aluminium's coherent twin resisted 9 times as much as in its one measurement, in each of two programs. Earlier studies by this method missed too, as real boundaries in bulk metals resisted more than the calculated ones.", "doubts": ["Some of these results are doubtful; see the notes after them."], "results": {"r²SCAN": {"specific_resistance_fOhm_m2": 0.837, "conductance_per_fOhm_m2": 0.5978, "perfect_crystal's_ballistic_conductance_per_fOhm_m2": 1.2, "percent_of_channels_reflected": 50.1, "program's_estimate_of_the_k_sum's_error_in_the_conductance_percent": 0.8}, "PBEsol": {"specific_resistance_fOhm_m2": 0.8, "conductance_per_fOhm_m2": 0.6226, "perfect_crystal's_ballistic_conductance_per_fOhm_m2": 1.24, "percent_of_channels_reflected": 49.8, "program's_estimate_of_the_k_sum's_error_in_the_conductance_percent": 0.8}, "LAK": {"specific_resistance_fOhm_m2": 0.881, "conductance_per_fOhm_m2": 0.5717, "perfect_crystal's_ballistic_conductance_per_fOhm_m2": 1.15, "percent_of_channels_reflected": 50.3, "program's_estimate_of_the_k_sum's_error_in_the_conductance_percent": 0.8}}, "range_across_methods_as_percent_of_their_mean": 9.6, "resistivity_that_one_such_boundary_across_a_line_every_10_nm_would_add_uOhm_cm": {"r²SCAN": 8.37, "PBEsol": 8.0, "LAK": 8.81}, "copper_calculated_likewise": {"boundary": "Σ5 (210)[001] symmetric tilt boundary", "specific_resistance_fOhm_m2": {"r²SCAN": 0.142, "PBEsol": 0.14, "LAK": 0.146}, "this_boundary's_over_that": {"r²SCAN": 5.9, "PBEsol": 5.7, "LAK": 6.0}}, "the_boundary": {"about": "In r²SCAN, for the clean boundary in the periodic bicrystal. A bond joins atoms within 3.8 Å. An atom is disturbed if its neighbours lie, as a root mean square, over a tenth of the shortest bond from their places in either grain.", "lattice_constants_A": [3.151, 3.151, 3.151], "energy_J_m2": 2.058, "excess_volume_A3_per_A2": 0.22, "repeat's_area_A2": 53.5, "the_boundary's_plane_is": "no mirror or glide plane", "disturbed_atoms_per_nm2": 29.9, "net_bonds_missing_per_nm2": 7.5, "shortest_distances_A": {"bicrystal": {"Mo–Mo": 2.39}, "bulk": {"Mo–Mo": 2.73}}}, "its_electrons": {"method": "r²SCAN", "percent_reflected_at_0.15_eV_below_the_Fermi_level_at_it_and_0.15_eV_above": [48, 50, 51], "least_and_most_Bader_charge_e": {"between_the_crystals": {"Mo": [-0.16, 0.09]}, "in_the_lower_crystal": {"Mo": 0.0}}}, "structure": {"repeat_in_the_plane_A": [[7.7178, 0.0, 0.0], [1.2863, 6.9269, 0.0]], "lower_crystal": {"fills_the_heights_below_A": 3.586, "vectors_A": [[-1.2863, -6.9269, 0.0], [7.7178, 0.0, 0.0], [-1.2863, 2.3886, 0.2925]], "atoms_A": [["Mo", 1.463, 6.756, 6.365]]}, "atoms_between_A": [["Mo", 1.459, 6.043, 3.734], ["Mo", 6.604, 1.506, 4.024], ["Mo", 5.318, 3.887, 4.316], ["Mo", 4.039, 6.276, 4.607], ["Mo", 1.466, 1.733, 4.9], ["Mo", 7.895, 4.124, 5.187], ["Mo", 6.604, 6.514, 5.482], ["Mo", 4.039, 1.974, 5.783], ["Mo", 2.757, 4.36, 6.077], ["Mo", 1.475, 6.751, 6.353], ["Mo", 6.608, 2.21, 6.637], ["Mo", 5.321, 4.613, 6.944], ["Mo", 2.756, 0.069, 7.261], ["Mo", 1.486, 2.447, 7.537], ["Mo", 7.904, 4.84, 7.79], ["Mo", 5.308, 0.312, 8.124], ["Mo", 4.039, 2.697, 8.447], ["Mo", 2.787, 5.084, 8.729], ["Mo", 0.184, 0.554, 8.963], ["Mo", 6.593, 2.932, 9.194], ["Mo", 5.298, 5.367, 9.643], ["Mo", 2.778, 0.791, 9.986], ["Mo", 1.507, 3.173, 10.158], ["Mo", 7.912, 5.556, 10.29], ["Mo", 5.192, 1.085, 10.881], ["Mo", 3.979, 3.473, 11.213], ["Mo", 2.716, 5.813, 11.402], ["Mo", 7.875, 1.234, 11.485], ["Mo", 6.574, 3.58, 11.606], ["Mo", 7.572, 6.325, 12.651], ["Mo", 1.238, 3.976, 12.737], ["Mo", 2.532, 1.665, 12.755], ["Mo", 4.919, 6.264, 13.034], ["Mo", 6.222, 4.031, 13.927], ["Mo", 7.498, 1.635, 14.0], ["Mo", 2.424, 6.193, 14.145], ["Mo", 3.644, 3.752, 14.409], ["Mo", 4.893, 1.347, 14.638], ["Mo", 7.573, 5.895, 15.161], ["Mo", 1.162, 3.5, 15.382], ["Mo", 2.422, 1.106, 15.572], ["Mo", 4.941, 5.699, 15.947], ["Mo", 6.244, 3.259, 16.32], ["Mo", 7.553, 0.891, 16.532], ["Mo", 2.424, 5.423, 16.802], ["Mo", 3.695, 3.03, 17.089], ["Mo", 4.957, 0.643, 17.39], ["Mo", 7.546, 5.187, 17.716], ["Mo", 1.125, 2.79, 17.99], ["Mo", 2.401, 0.413, 18.278], ["Mo", 4.966, 4.948, 18.584], ["Mo", 6.257, 2.55, 18.882], ["Mo", 7.548, 0.163, 19.164], ["Mo", 2.404, 4.701, 19.453], ["Mo", 3.684, 2.313, 19.746], ["Mo", 6.254, 6.854, 20.043], ["Mo", 7.54, 4.465, 20.332], ["Mo", 1.112, 2.075, 20.626], ["Mo", 3.685, 6.615, 20.914], ["Mo", 4.969, 4.227, 21.215], ["Mo", 6.254, 1.84, 21.499], ["Mo", 8.826, 6.388, 21.792], ["Mo", 2.391, 3.998, 22.083]], "upper_crystal": {"fills_the_heights_above_A": 22.233, "vectors_A": [[1.2863, 6.9269, 0.0], [-7.7178, 0.0, 0.0], [1.2863, -2.3886, 0.2925]], "atoms_A": [["Mo", 7.542, 0.171, 19.161]]}}, "notes_on_the_results": {"doubts": ["In the transmission's longer slab r²SCAN leaves a force of 0.13 eV/Å on a relaxed atom."]}, "run_times": ["r²SCAN relaxation between two leads, in our DFT code (111 atoms): 18 s on one H200.", "r²SCAN transmission in our DFT code (165 atoms): 2,169 s on one H200.", "PBEsol transmission in our DFT code (165 atoms): 566 s on one H200.", "LAK transmission in our DFT code (165 atoms): 4,839 s on one H200."]}